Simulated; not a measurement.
{"formula": "RbSrFeBr5", "space_group": "C2/c", "property": "orbital make-up of the electronic states", "method": {"name": "r²SCAN+U+rVV10 (U = 2.5 eV on Fe), with Löwdin's projections of the states", "program": "our DFT code", "known_error": "In our tests on eleven compounds of Cr to Ni, VASP's U, which acts on other orbitals than our DFT code's, gave the d states 1 to 9 points more of the valence edge, in one made the lowest empty state another band's, and moved the d states' centre up by up to 0.4 eV and the anion's p down by up to 0.6 in the five where those were compared, while another choice of orbitals often changes a share by 10 to 60% of itself."}, "notes": ["Our DFT code projects the states on free atoms' orbitals, made orthogonal by Löwdin's method, and our own script averages over energy, so counts and shares are approximate.", "A shell's centre is the mean energy of the middle 80% of its filled states, over all its element's atoms, and its marks are the means around their 10% and 90% points. Its count includes its share of the bonds, so a formally empty shell has one too.", "Energies are from the valence-band top, and states are counted down to −12 eV, or −17 for Rb 4p and Br 4p. A shell may have gaps between its marks, so its centre is a mean and needn't be a level. Weight in a distant band can pull a mark far out, and the centre too.", "The U lowers the filled states of the shell that it acts on and raises the empty ones, so these figures depend on its size.", "The shares of the highest filled and the lowest empty state are means over any states that are degenerate with them. Those within 0.3 eV can differ, since a flatter band nearby can outweigh that state.", "The rest of the states lies in shells that aren't named, such as most elements' outer s, or in no orbital, as between the atoms. Most metals' empty p shells aren't projected on, so their neighbours' counts and shares take in part of that weight.", "The empty d shell of Sr is projected on for the shares, and not for the counts.", "The d shell of Sr is wide enough to take in part of the neighbours' states, so its weight in the filled states can be too high.", "These states are calculated without spin–orbit coupling, which would split Br 4p and Rb 4p.", "The remaining notes are on the crystal's structure and ground state.", "In our tests on five chlorides and bromides, the gap in r²SCAN with a U was up to 1.5 eV too narrow.", "r²SCAN+U+rVV10 can choose the wrong magnetic order, or give one to a crystal that really has none."], "caution": "The crystal's structure or ground state is in some doubt; see the notes after the results.", "structure": {"cell": {"a": 9.471, "b": 12.898, "c": 10.378, "beta": 112.28}, "sites": [["Rb", "4e", 0, 0.3571, 0.25], ["Sr", "4a", 0, 0, 0], ["Fe", "4e", 0, 0.6827, 0.25], ["Br", "4e", 0, 0.1018, 0.25], ["Br", "8f", 0.1265, 0.2118, 0.6275], ["Br", "8f", 0.17, 0.4269, 0.9442]], "relaxed_in": "r²SCAN+U+rVV10 (U = 2.5 eV on Fe)", "starting_structure": "a calculated one from the Alexandria database"}, "values": {"filled_shells": {"Rb 4p": {"electrons_per_atom": 6.0, "centre_eV": -9.66, "lower_mark_eV": -9.7, "upper_mark_eV": -9.6}, "Fe 3d": {"electrons_per_atom": 6.2, "centre_eV": -3.67, "lower_mark_eV": -5.0, "upper_mark_eV": -0.5}, "Br 4p": {"electrons_per_atom": 5.7, "centre_eV": -1.75, "lower_mark_eV": -3.0, "upper_mark_eV": -1.0}}, "shares_within_0.3_eV_of_the_valence_band_top_percent": {"Fe 3d": 70, "Br 4p": 28, "Sr 4d": 1, "the rest": 1}, "shares_within_0.3_eV_of_the_conduction_band_bottom_percent": {"Fe 3d": 92, "Br 4p": 4, "Sr 4d": 1, "the rest": 3}, "shares_of_the_highest_filled_state_percent": {"Fe 3d": 66, "Br 4p": 32, "Sr 4d": 1, "the rest": 1}, "shares_of_the_lowest_empty_state_percent": {"Fe 3d": 92, "Br 4p": 4, "Sr 4d": 1, "the rest": 3}}, "ground_state": {"method": "r²SCAN+U+rVV10", "program": "our DFT code", "energy_above_hull_meV_per_atom": 79, "magnetic_order": "antiferromagnetic", "kind_of_order_is_decided_in_this_method": false}, "notes_on_the_results": {"notes": ["The highest energy at which Rb 4p holds most of the states is −9.60 eV, and the next band begins 4.60 eV above that.", "The remaining notes are on the crystal's structure and ground state.", "The magnetic order is undecided, since the lowest states are too close to rank with confidence.", "The electrons with a U may settle in several states, and this is the lowest that a search found in this cell."]}, "run_times": {"this_property": ["Our DFT code, r²SCAN+U+rVV10 single point with density of states, 2 runs (32 atoms, 3×3×3 k-mesh, 210-point k-mesh for the density of states, spin-polarised): 4.7 to 6.6 min each on 16 vCPUs (Intel Xeon).", "Of these, the runs added for the analysis of the shells (methods run: r²SCAN+U+rVV10) used 75 vCPU-minutes.", "Of these, the runs added for the analysis of the band edges (methods run: r²SCAN+U+rVV10) used 1.8 vCPU-hours.", "A calculation may also rest on runs that weren't added for it."]}}